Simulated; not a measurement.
{"formula": "Ag7InF12", "space_group": "R-3", "property": "relaxed structure and formation energy", "method": {"name": "r²SCAN", "program": "dft", "known_error": "On oxides and halides in our tests, it missed measured formation enthalpies by 0.07 eV per atom and volumes by 1% on average. Its competing phases and elements may have used any of our builds. Put on one zero, their energies agreed within 0.13 meV per atom in nine of ten, but about one magnetic run in fifty ended in another state."}, "notes": ["A learned potential took the relaxation's first steps, and DFT finished it. No distortion of lower symmetry was looked for, except any that an order of spins or orbitals brings, so the crystal may be unstable against one.", "The hull is built from a list of measured and predicted phases of these elements, in the same method. Most of those were relaxed by a learned potential and then loosely by DFT, which in a few left the potential's cell as it was.", "In our tests the cohesive energies of 22 transition metals missed by 0.4 eV per atom on average, and a compound carries its elements' errors in proportion.", "The states at the Fermi level are averaged over about 0.1 eV.", "A label such as Ag1 counts that element's sites, in the structure's order.", "The formation energy is relative to fcc Ag, tetragonal In and F₂ molecules.", "Our list of phases has no other structure of this formula, so none was compared.", "Without a U, r²SCAN can turn an insulating oxide or halide with moments into a metal.", "r²SCAN can give a metal moments that are too large, or that the real one lacks, and can choose the wrong order."], "caution": "Some of these results are doubtful; see the notes after them.", "structure": {"cell": {"a": 12.635, "c": 6.552}, "sites": [["Ag", "3a", 0, 0, 0], ["Ag", "18f", 0.0066, 0.4355, 0.8151], ["In", "3b", 0, 0, 0.5], ["F", "18f", 0.0151, 0.8779, 0.6956], ["F", "18f", 0.0444, 0.6203, 0.791]], "relaxed_in": "r²SCAN", "before_relaxation": {"source": "a calculated one from the Alexandria database", "space_group": "R-3", "cell": {"a": 12.906, "c": 6.754}, "sites": [["Ag", "3a", 0, 0, 0], ["Ag", "18f", 0.0029, 0.4354, 0.8192], ["In", "3b", 0, 0, 0.5], ["F", "18f", 0.0068, 0.8744, 0.6937], ["F", "18f", 0.0349, 0.6148, 0.7672]]}}, "values": {"formation_energy_eV_per_atom": -1.476, "energy_above_hull_meV_per_atom": 79, "cohesive_energy_eV_per_atom": 3.13, "band_gap_eV": 0.0, "states_at_fermi_level_per_eV_per_atom": 0.39, "unenhanced_sommerfeld_coefficient_mJ_per_K2_per_mol_of_atoms": 0.92, "density_g_per_cm3": 6.04, "volume_Å3_per_atom": 15.1, "magnetic_order": "ferromagnetic", "kind_of_order_is_decided_in_this_method": false, "net_moment_μB_per_formula_unit": 2.0, "dimensions_of_bonding": 3, "is_polar": false, "nearest_neighbours_Å": {"In–F": 2.09, "Ag–F": 2.14}, "neighbours": {"Ag1": "6 F at 2.59 Å", "Ag2": "6 F at 2.14 to 2.67 Å and 1 Ag at 2.97 Å", "In": "6 F at 2.09 Å [InF₆ octahedron, angles 86 to 94°]", "F1": "1 In at 2.09 Å and 3 Ag (1 at 2.46, 1 at 2.51 and 1 at 2.59 Å)", "F2": "4 Ag (3 at 2.14 to 2.37 and 1 at 2.67 Å)"}, "shortest_distances_of_other_pairs_Å": {"Ag–In": 3.28}, "lowest_mixture_of_other_formulas": [{"formula": "Ag3F4", "space_group": "I-42d", "share_of_atoms": 0.525, "formation_energy_eV_per_atom": -1.241, "structure_is_by_analogy": true}, {"formula": "Ag2InF5", "space_group": "Pnma", "share_of_atoms": 0.4, "formation_energy_eV_per_atom": -2.009, "structure_is_from": "Alexandria"}, {"formula": "AgF2", "space_group": "Pbca", "share_of_atoms": 0.075, "formation_energy_eV_per_atom": -1.328, "structure_is_from": "the Materials Project"}], "energy_above_that_mixture_meV_per_atom": 79}, "notes_on_the_results": {"notes": ["Through its 6 F, Ag1 shares faces with 2 In, and corners with 12 Ag (Ag–F–Ag 98 to 153°). Through its 6 F, Ag2 shares faces with 2 Ag, an edge with 1 Ag, and corners with 8 Ag (Ag–F–Ag 98 to 153°) and 2 In. Through its 6 F, In shares faces with 2 Ag, and corners with 12 Ag.", "The magnetic order is undecided, since the lowest states are too close to rank with confidence.", "Its Fermi level lies about 0.4 eV below a gap of about 1.0 eV, with 2 holes between them for every 20 atoms."]}, "run_times": {"relaxation_and_ground_state": ["The learned potential PET-MAD, first guess at the structure, which DFT may not use (20 atoms): 14 s on 4 vCPUs (AMD EPYC).", "r²SCAN single point, 2 runs (20 atoms): 14 s (32 k-points, spin-polarised) and 15 s (112 k-points, light settings) on 4 vCPUs (AMD EPYC).", "r²SCAN single point, 14 runs (spin-polarised): from 8 s (20 atoms, 112 k-points, light settings) to 2.1 min (40 atoms, 160 k-points) on 16 vCPUs (AMD EPYC), summing to 7.4 min.", "r²SCAN relaxation (20 atoms, 135 k-points, spin-polarised, 6 steps): 24 s on 16 vCPUs (AMD EPYC).", "r²SCAN single point with band energies, 2 runs (20 atoms, 320 k-points, spin-polarised): 26 s (bands at 38 k-points) and 49 s (bands at 168 k-points) on 16 vCPUs (AMD EPYC).", "Together these used 2.5 vCPU-hours."]}}